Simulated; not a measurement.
{"formula": "NiPt3", "space_group": "C2/m", "property": "magnetic ground state among collinear orders", "method": {"name": "r²SCAN", "program": "dft", "known_error": "On metals of V to Ni other than oxides and halides in our tests, it told rightly whether a magnet has a net moment or is an antiferromagnet in 82 of 96, made strong magnets' net moments 14% too large on average, and gave moments to 13 of 22 that have no magnetic order. Its competing phases and elements may have used one too. Put on one zero, their energies agreed within 0.13 meV per atom in nine of ten, but about one magnetic run in fifty ended in another state."}, "notes": ["The moments are spins alone, and a site's is that within a sphere whose radius is about 0.4 of its atom's shortest bond.", "A label such as Pt1 counts that element's sites, in the structure's order.", "The values with spin–orbit coupling rest on a further run, with no atom moved and the spins started along c. All the others leave it out.", "Moments that are too large can reverse the polarisation's sign, as they do in iron.", "In our tests r²SCAN made most magnetic metals' net moments too large, a few by over half. A weak moment can be several times too large, and even a large one may not be real."], "caution": "Some of these results are doubtful; see the notes after them.", "structure": {"cell": {"a": 9.074, "b": 2.738, "c": 4.728, "beta": 101.22}, "sites": [["Ni", "2a", 0, 0, 0], ["Pt", "2d", 0, 0.5, 0.5], ["Pt", "4i", 0.2587, 0, 0.7576]], "relaxed_in": "r²SCAN", "starting_structure": "a calculated one from the Alexandria database"}, "values": {"magnetic_order": "ferromagnetic", "kind_of_order_is_decided_in_this_method": true, "net_moment_μB_per_formula_unit": 1.82, "magnetisation_T": 0.37, "site_moments_μB": {"Ni": 1.14, "Pt1": 0.26, "Pt2": 0.26}, "spin_polarisation_at_fermi_level_percent": -25, "with_spin_orbit": {"sizes_of_spin_moments_μB": {"Ni": 1.11, "Pt": 0.23}, "net_spin_moment_μB_per_formula_unit": 1.7}, "without_it_on_the_same_k_points": {"sizes_of_spin_moments_μB": {"Ni": 1.14, "Pt": 0.26}, "net_spin_moment_μB_per_formula_unit": 1.83}, "list_of_orders": [{"order": "parallel spins", "energy_meV_per_magnetic_atom": 0}, {"order": "spins opposed in none of the Ni–Ni pairs at 2.74 Å and 1/6 at 4.74 Å", "energy_meV_per_magnetic_atom": 19.7}, {"order": "spins opposed in none of the Ni–Ni pairs at 2.74 Å and 1/3 at 4.74 Å", "energy_meV_per_magnetic_atom": 49}, {"order": "spins opposed in all of the Ni–Ni pairs at 2.74 Å and 2/3 at 4.74 Å", "energy_meV_per_magnetic_atom": 65}]}, "ground_state": {"method": "r²SCAN", "program": "dft", "energy_above_hull_meV_per_atom": 22}, "notes_on_the_results": {"notes": ["By their coarse meshes of k-points, the list's energies can be several meV off.", "The polarisation is averaged over about 0.1 eV, and is negative since it favours the minority spin.", "Another structure of this formula, one built by analogy with a form of CoPt₃, in space group R-3m, lies 19 meV per atom below the crystal.", "This is the lowest state found from 11 collinear starts. The list's distances and energies, per Ni, are from rougher runs with fewer k-points, on the structure relaxed from parallel spins. With the two compared states relaxed and with the full k-points, the best other state of short period lies 51 meV per Ni higher. An order that turns over less often, as with two layers up and two down, lies closer to parallel spins, at +23 meV per Ni with the full k-points, but isn't counted as the best other state. The list leaves out further states, from +66 up."]}}